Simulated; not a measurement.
{"formula": "In2O3", "crystal": "In2O3", "space_group": "Ia-3", "property": "how much a point defect lowers the lattice thermal conductivity", "of": {"defect": "Zn between the atoms", "charge": 2, "unpaired_electrons": 0, "masses_amu": {"Zn": 65.4}, "1e20_per_cm3_as_percent_of_the_atoms": 0.13}, "series": ["Defects between the atoms in In2O3, at a charge of +2, as scatterers of heat", "Zn between the atoms in In2O3, at each charge, as a scatterer of heat", "Zn between the atoms in different crystals, at a charge of +2, as a scatterer of heat"], "method": {"programs": "VASP 6.6.1 for the forces, phono3py 4.13 for three-phonon scattering and the Boltzmann equation, FourPhonon 1.3 for four-phonon scattering, and our own scripts for the sum over the three lowest branches, isotope scattering (by Tamura's formula), relaxations, force constants and T-matrix", "steps": ["The defect's spin and starting structure were taken from a separate search of ours in VASP, among several structures. By that search's energies in r²SCAN, set against HSE06's band edges, this is its stable charge for Fermi levels from 0 to 2.51 eV above the valence-band top, in a gap of 2.61 eV.", "It was relaxed in r²SCAN in supercells of 80 and 160 sites, and from r²SCAN's structure in HSE06 and in PBEsol in 80, each at that method's own lattice constants, in a uniform background charge. Its distances and stretching constants are given for the large supercell in r²SCAN, and for the small one in the other two.", "In each of those, force constants were calculated for the guest and its first neighbours, and for any far-moved or spin-bearing atoms and their neighbours, by moves of ±0.02 Å, with symmetry used for equivalent atoms. HSE06 and PBEsol take the change from the small supercell to the large one from r²SCAN. Further out, to about 9 Å, the change in the force constants comes from the defect's strain and the pure crystal's third-order constants.", "Each phonon's rate of scattering is the T-matrix's, which holds to all orders for one defect in an endless crystal (after Mingo and others, 2010). It's averaged over the defect's orientations, multiplied by the concentration, and added to the phonon's other rates. A rate that is given for a frequency is a weighted mean over the phonons within about 12% of it, each scaled to it as the fourth power (or within about 20% and as the square, for the pure crystal's). So near a sharp resonance it can be far from the rate at that very frequency. Mass and bonds interfere, so their separate parts don't add up to the whole. A resonance here is a frequency at which one scattering channel's phase shift rises through an odd multiple of π/2, where that channel scatters as strongly as it can. It may be sharp or very broad, and is counted only if the shift goes on by at least 0.1π before it falls back. The shifts are found with the crystal's spectrum smoothed over about 0.2% of its highest frequency, so a resonance that needs a sharper feature of that spectrum, such as a flat band's edge, isn't counted. In 200 tests on coarser grids of frequencies and wavevectors, 96% gave the same result within 3%. In the others the lowest resonance moved by up to 60%, or was found on only one grid.", "The pure crystal was relaxed in each method, at 0 K and with no thermal expansion. HSE06's was relaxed in r²SCAN with the hybrid's change in the forces and stress added, as found in a supercell of 80 atoms.", "Its harmonic force constants come from moving each atom by ±0.02 Å, in r²SCAN in a supercell of 160 atoms. HSE06's and PBEsol's are those, plus the method's own difference from r²SCAN in 80 atoms. Each supercell has one k-point, away from Γ, and a cutoff of 420 eV. The dipoles' long-range part has VASP's Born charges in PBEsol, and the electronic permittivity in r²SCAN from our DFT code. It's multiplied by 1.06 in HSE06 and 0.88 in PBEsol, as fitted to their distant force constants.", "Its third- and fourth-order constants were fitted to the forces in small, randomly shaken supercells, in r²SCAN and in PBEsol. HSE06 has no fit of its own. It takes r²SCAN's, with the third order multiplied by 1.03, the ratio of the two methods' cubic forces in one shaken supercell.", "The conductivity is the lattice's alone, with three-phonon, four-phonon and natural isotope scattering, and is a mean over directions unless one is named. Relaxation times were summed over a mesh of 343 wavevectors, except in the three lowest branches, which our own script summed over 6,000 distinct ones that crowd towards Γ. There the three- and four-phonon rates are interpolated, with the three-phonon ones near Γ calculated on meshes two and four times as fine. For longer waves than were calculated, both are taken to fall as the square of the frequency. What the full solution of the Boltzmann equation adds to the relaxation times' result was taken from a mesh of 125 wavevectors, and the tunnelling between branches was added."], "known_error": "This method missed our pass mark against measurements at 300 K. For 11 impurities that give few free carriers, r²SCAN's added thermal resistivity is typically off by a factor of 1.6, either way, where the mark was 1.5. The worst three are off by 2.5 to 3, and the conductivity itself typically by 22%. Of 21 pairs of their samples that differ clearly, 15 are in the right order. A twelfth impurity gave no result. No oxide or interstitial is in that check. It's much worse for dopants that give free carriers. For five in Si, 3C-SiC and GaN, the measured added resistivity is typically four times r²SCAN's, and can be far more, probably because the carriers' own scattering is left out. So these values aren't those of a crystal with that many free carriers. The change in the force constants is cut off beyond the nearest atoms, in every method alike. Against r²SCAN's own forces for a frozen sound wave, on ten dopants, that put the bonds' part of the scattering off by about 10% in the middle of the acoustic band, and by a typical factor of 1.5 (2.7 at worst) at the lowest frequencies tested, either way. Against published calculations of 12 defects, r²SCAN's added resistivity is within 40% for nine. For three shallow dopants it's about two to four times smaller than theirs, which we haven't explained."}, "results": {"r²SCAN": {"mean_conductivity_at_300_K_without_free_carriers_W_per_m_K": {"pure": 12.9, "1e17 per cm³": 12.9, "1e18 per cm³": 12.8, "1e19 per cm³": 11.9, "1e20 per cm³": 8.4, "1e21 per cm³": 4.17}, "defects_per_cm3_that_lower_it_by": {"a tenth": 1.3e+19, "half": 2.7e+20}, "with_1e20_defects_per_cm3": {"fall_at_300_K_percent": 35, "added_thermal_resistivity_at_300_K_m_K_per_kW": 41, "conductivity_at_300_K_with_part_of_the_scattering_W_per_m_K": {"the change of the bonds alone, as if the guest had no mass": 8.97}, "other_conductivities_W_per_m_K": {"at 200 K": {"pure": 22.4, "with_defects": 12.0}, "at 400 K": {"pure": 9.29, "with_defects": 6.7}, "at 600 K": {"pure": 6.12, "with_defects": 4.91}, "with boundaries that limit free paths to 20 nm, at 300 K": {"pure": 3.85, "with_defects": 3.04}, "with boundaries that limit free paths to 100 nm, at 300 K": {"pure": 6.41, "with_defects": 4.33}, "with boundaries that limit free paths to 1000 nm, at 300 K": {"pure": 10.1, "with_defects": 6.31}}, "below_which_half_of_the_heat_is_carried_by_relaxation_times_at_300_K": {"frequency_THz": {"pure": 1.6}, "free_path_nm": {"pure": 140}}, "mean_scattering_rates_of_phonons_at_300_K_per_ns": {"0.5 THz": {"by_the_defects": 0.18, "by_their_bonds_alone": 0.16, "in_the_pure_crystal": 4.0}, "1 THz": {"by_the_defects": 3.9, "by_their_bonds_alone": 3.2, "in_the_pure_crystal": 14}, "1.5 THz": {"by_the_defects": 47, "by_their_bonds_alone": 25, "in_the_pure_crystal": 30}, "2 THz": {"by_the_defects": 190, "by_their_bonds_alone": 96, "in_the_pure_crystal": 52}, "3 THz": {"by_the_defects": 120, "by_their_bonds_alone": 120, "in_the_pure_crystal": 110}, "4 THz": {"by_the_defects": 110, "by_their_bonds_alone": 110, "in_the_pure_crystal": 190}}}, "lowest_resonance": {"frequency_THz": 2.0}, "the_guest's_neighbours": [{"to": "3 O", "stretching_constant_eV_per_Å2": 2.6}, {"to": "3 O", "distance_Å": 2.29, "stretching_constant_eV_per_Å2": -0.5}, {"to": "1 In", "distance_Å": 2.6, "stretching_constant_eV_per_Å2": 6.1}, {"to": "3 In", "distance_Å": 2.66, "stretching_constant_eV_per_Å2": 5.5}], "principal_stiffnesses_against_moving_that_atom_alone_eV_per_Å2": {"Zn": [8.3, 8.3, 9.5]}}, "HSE06": {"mean_conductivity_at_300_K_without_free_carriers_W_per_m_K": {"pure": 12.3, "1e17 per cm³": 12.3, "1e18 per cm³": 12.2, "1e19 per cm³": 11.5, "1e20 per cm³": 8.39, "1e21 per cm³": 4.31}, "defects_per_cm3_that_lower_it_by": {"a tenth": 1.6e+19, "half": 3.3e+20}, "with_1e20_defects_per_cm3": {"fall_at_300_K_percent": 32, "added_thermal_resistivity_at_300_K_m_K_per_kW": 38, "conductivity_at_300_K_with_part_of_the_scattering_W_per_m_K": {"the change of the bonds alone, as if the guest had no mass": 8.94}, "other_conductivities_W_per_m_K": {"at 200 K": {"pure": 21.1, "with_defects": 12.0}, "at 400 K": {"pure": 8.93, "with_defects": 6.68}, "at 600 K": {"pure": 5.99, "with_defects": 4.92}, "with boundaries that limit free paths to 20 nm, at 300 K": {"pure": 3.85, "with_defects": 3.07}, "with boundaries that limit free paths to 100 nm, at 300 K": {"pure": 6.29, "with_defects": 4.38}, "with boundaries that limit free paths to 1000 nm, at 300 K": {"pure": 9.77, "with_defects": 6.38}}, "below_which_half_of_the_heat_is_carried_by_relaxation_times_at_300_K": {"frequency_THz": {"pure": 1.6}, "free_path_nm": {"pure": 130}}, "mean_scattering_rates_of_phonons_at_300_K_per_ns": {"0.5 THz": {"by_the_defects": 0.14, "by_their_bonds_alone": 0.13, "in_the_pure_crystal": 4.2}, "1 THz": {"by_the_defects": 3.0, "by_their_bonds_alone": 2.6, "in_the_pure_crystal": 14}, "1.5 THz": {"by_the_defects": 33, "by_their_bonds_alone": 19, "in_the_pure_crystal": 32}, "2 THz": {"by_the_defects": 170, "by_their_bonds_alone": 81, "in_the_pure_crystal": 55}, "3 THz": {"by_the_defects": 130, "by_their_bonds_alone": 130, "in_the_pure_crystal": 120}, "4 THz": {"by_the_defects": 120, "by_their_bonds_alone": 120, "in_the_pure_crystal": 210}}}, "lowest_resonance": {"frequency_THz": 2.1}, "the_guest's_neighbours": [{"to": "3 O"}, {"to": "3 O", "stretching_constant_eV_per_Å2": -0.9}, {"to": "1 In", "distance_Å": 2.59, "stretching_constant_eV_per_Å2": 6.3}, {"to": "3 In", "distance_Å": 2.66, "stretching_constant_eV_per_Å2": 5.5}], "principal_stiffnesses_against_moving_that_atom_alone_eV_per_Å2": {"Zn": [8.8, 8.8, 10.0]}}, "PBEsol": {"mean_conductivity_at_300_K_without_free_carriers_W_per_m_K": {"pure": 12.2, "1e17 per cm³": 12.2, "1e18 per cm³": 12.1, "1e19 per cm³": 11.2, "1e20 per cm³": 7.98, "1e21 per cm³": 3.99}, "defects_per_cm3_that_lower_it_by": {"a tenth": 1.4e+19, "half": 2.7e+20}, "with_1e20_defects_per_cm3": {"fall_at_300_K_percent": 35, "added_thermal_resistivity_at_300_K_m_K_per_kW": 43, "conductivity_at_300_K_with_part_of_the_scattering_W_per_m_K": {"the change of the bonds alone, as if the guest had no mass": 8.49}, "other_conductivities_W_per_m_K": {"at 200 K": {"pure": 21.1, "with_defects": 11.4}, "at 400 K": {"pure": 8.81, "with_defects": 6.36}, "at 600 K": {"pure": 5.85, "with_defects": 4.68}, "with boundaries that limit free paths to 20 nm, at 300 K": {"pure": 3.67, "with_defects": 2.9}, "with boundaries that limit free paths to 100 nm, at 300 K": {"pure": 6.1, "with_defects": 4.13}, "with boundaries that limit free paths to 1000 nm, at 300 K": {"pure": 9.62, "with_defects": 6.0}}, "below_which_half_of_the_heat_is_carried_by_relaxation_times_at_300_K": {"frequency_THz": {"pure": 1.5}, "free_path_nm": {"pure": 130}}, "mean_scattering_rates_of_phonons_at_300_K_per_ns": {"0.5 THz": {"by_the_defects": 0.19, "by_their_bonds_alone": 0.18, "in_the_pure_crystal": 4.2}, "1 THz": {"by_the_defects": 4.6, "by_their_bonds_alone": 3.7, "in_the_pure_crystal": 14}, "1.5 THz": {"by_the_defects": 61, "by_their_bonds_alone": 30, "in_the_pure_crystal": 31}, "2 THz": {"by_the_defects": 180, "by_their_bonds_alone": 100, "in_the_pure_crystal": 56}, "3 THz": {"by_the_defects": 110, "by_their_bonds_alone": 120, "in_the_pure_crystal": 120}, "4 THz": {"by_the_defects": 110, "by_their_bonds_alone": 110, "in_the_pure_crystal": 190}}}, "lowest_resonance": {"frequency_THz": 2.0}, "the_guest's_neighbours": [{"to": "3 O"}, {"to": "3 O", "stretching_constant_eV_per_Å2": -0.8}, {"to": "1 In", "distance_Å": 2.59, "stretching_constant_eV_per_Å2": 5.9}, {"to": "3 In", "distance_Å": 2.67, "stretching_constant_eV_per_Å2": 5.1}], "principal_stiffnesses_against_moving_that_atom_alone_eV_per_Å2": {"Zn": [8.0, 8.0, 9.1]}}}, "structure": {"host": {"cell_in_Å": {"r²SCAN": {"a": 10.176}, "HSE06": {"a": 10.151}, "PBEsol": {"a": 10.17}}, "sites_in_r²SCAN": [["In", "8a", 0.0, 0.0, 0.0], ["In", "24d", 0.2838, 0.0, 0.25], ["O", "48e", 0.0954, 0.1402, 0.6321]], "starting_structure": "a measured one from the Crystallography Open Database"}, "the_guest's_place_in_r²SCAN_as_fractions_of_the_cell": [0.12, 0.12, 0.12], "nearby_atoms_in_r²SCAN_in_Å_from_the_guest_with_x_along_a_and_y_in_the_plane_of_a_and_b": [["Zn", 0.0, 0.0, 0.0], ["O", -2.08, 0.14, 0.1], ["O", 0.1, -2.08, 0.14], ["O", 0.13, 0.1, -2.08], ["O", 2.28, 0.12, -0.22], ["O", -0.23, 2.28, 0.12], ["O", 0.12, -0.22, 2.28], ["In", -1.5, -1.5, -1.5], ["In", 1.78, -1.34, 1.44], ["In", 1.44, 1.79, -1.34], ["In", -1.35, 1.44, 1.79]]}, "notes": {"on all the methods": ["These values are for this defect alone, spread at random, with no clusters or precipitates. The higher concentrations may be far more than the crystal can dissolve.", "A charged defect comes with free carriers or with other defects that balance its charge, and their own scattering is left out, as is any heat that carriers conduct. For a shallow dopant, the free carriers can scatter more than the dopant does.", "The charge's pull on the ions is included only within the supercell. In 16 tests in r²SCAN, carrying it on to 11 Å by Coulomb's law typically raised the added resistivity by about 10% (from −4 to +21%), so it's probably a little low here, unless other charges screen that pull. The rates at the lowest frequencies typically rose by half, and at most nearly threefold, while some others fell. In 56 more tests it moved the lowest resonance by over 10% in about a tenth, and at most by a factor of two.", "Spin–orbit coupling is left out.", "In r²SCAN, the added resistivity at 1e20 per cm³ changes by 3.6% without the finest mesh of wavevectors, by relaxation times.", "The pure crystal's own force constants and scattering rates were calculated once beforehand, in 3,267 core-hours, which the runs below leave out.", "VASP prints its BRMIX warning once in a charged cell's first, rough run, since that starts from neutral atoms' density. That one is harmless."]}, "run_times": ["r²SCAN relaxation in VASP, 2 runs (81 atoms): 924 to 1,504 s each on 16 vCPUs (AMD EPYC, Intel Xeon).", "r²SCAN force constants in VASP, 2 runs (81 atoms): 2,329 to 3,258 s each on 16 vCPUs (AMD EPYC, Intel Xeon).", "the change in the force constants, and the supercell's stability, 4 runs: 2 s each on 4 vCPUs (AMD EPYC, Intel Xeon).", "r²SCAN relaxation in VASP, 2 runs (161 atoms): 581 to 5,170 s each on 32 vCPUs (AMD EPYC, Intel Xeon).", "r²SCAN force constants in VASP, 6 runs (161 atoms): 2,325 to 4,741 s each on 32 vCPUs (AMD EPYC, Intel Xeon).", "the T-matrix, and the Boltzmann equation in phono3py, 3 runs: 293 to 311 s each on 16 vCPUs (AMD EPYC, Intel Xeon).", "the scattering's phase shifts, for any resonances, 3 runs: 105 to 131 s each on 16 vCPUs (AMD EPYC, Intel Xeon).", "HSE06 relaxation in VASP (81 atoms): 1,011 s on 32 vCPUs (AMD EPYC).", "HSE06 force constants in VASP, 6 runs (81 atoms): 1,763 to 2,478 s each on 32 vCPUs (AMD EPYC, Intel Xeon).", "PBEsol relaxation in VASP (81 atoms): 181 s on 16 vCPUs (AMD EPYC).", "PBEsol force constants in VASP (81 atoms): 2,070 s on 16 vCPUs (AMD EPYC)."]}